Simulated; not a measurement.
{"material": "amorphous SiO₂/largely crystalline HfO₂ with an oxide layer of 50% C and 50% Dy", "family": "dipole layers between amorphous silica and largely crystalline hafnia", "design": {"dopant": "Dy", "codopant": "C", "share": 50}, "added_cations_1e14_per_cm2": {"C": 3.63, "Dy": 3.63}, "method": "Learned potentials made this structure. NEP89 quenched the two films, and PET-MAD relaxed them, and then, with every mass set to 25 u, melted the middle of the stack at 5000 K, held it at 3200 K for 4.5 ps, cooled it to 1400 K in 9 ps and then to 100 K, and relaxed it. r²SCAN in our DFT code at 500 eV (PAW, Γ point, dipole correction) then relaxed it for up to 12 steps, towards 0.12 eV/Å. Atoms tagged 0 stayed where the potentials put them, and those tagged 2 moved as one body. The undoped stacks' and crystalline oxides' values were calculated beforehand in our DFT code, with the same PAW files. A threshold shift is the vacuum step of a blank, which is the same stack with a layer of HfO₂, less this stack's. The learned potential is poor for open 4f shells, so it melted Y in place of Dy, and only the DFT relaxation tells the two apart. There Dy is trivalent, with its 4f electrons held in the core, so their levels are left out of the gap. In trials with C alone, no chain of bonds joined the silica to the hafnia in 12 of 16 cells. The shift of such a cell is that of two separate faces with the oxide between them, and not of a bonded gate stack. About half of the carbon was free CO₂.", "check_against_measurements": "This method missed its check: for six elements, differences between mean shifts were 0.32 V off, where 0.25 was allowed and predicting no change gives 0.44. That supports a large change's direction, and not its size. The other quantities are unchecked. No measured shift was compared for C. Measured with Dy alone, in other stacks: about −0.25 V from a 1 nm cap, of which an unknown share reached the interface (Van Elshocht et al., Journal of Vacuum Science and Technology B 27, 209, 2009).", "limits": "There is no silicon channel, gate metal or fixed charge, and the layer was put at the interface by hand. The potentials have no explicit long-range electrostatics. PET-MAD's energies favour large dipoles more than r²SCAN's do, so it probably exaggerates differences between layers. The slab's free faces can set its gap. The melt's height is fixed by an assumed volume for each oxide, which the added thickness mostly repeats.", "note": "This is one small glass. Its step scatters from glass to glass by 0.6 to 1.2 V, depending on the layer, so only the mean of many is a prediction. A state's shares are as our DFT code divides it among the atoms, and another division would give other shares.", "caution": "Some of these results are doubtful; see the notes after them.", "zero_of_the_shifts": "The blank only adds HfO₂ to HfO₂, which should shift nothing, yet its vacuum step lies 0.26 ± 0.05 V from that of the stack with no layer, for an unknown cause. So the zero of these shifts is unsure by about that much, and those from the blank were mostly more negative than the measured ones.", "threshold_shift_of_all_cells_V": {"mean": -0.302, "standard_error": 0.087, "cells": 124, "mean_from_the_stack_with_no_layer": -0.033}, "r2SCAN": {"vacuum_step_hafnia_less_silica_eV": -0.858, "slab_gap_eV": 3.829, "highest_filled_state_shares": {"O": 0.95, "Si": 0.01, "Hf": 0.0, "C": 0.0, "Dy": 0.03}, "lowest_empty_state_shares": {"O": 0.4, "Si": 0.0, "Hf": 0.6, "C": 0.0, "Dy": 0.0}, "threshold_shift_V": -0.525, "largest_force_left_eV_per_angstrom": 0.554, "dopants": {"C": {"effective_coordination_number": 2.67, "oxygen_bond_angstrom": 1.249, "share_of_its_oxygens_on_Si": 0.18, "share_of_its_oxygens_on_Hf": 0.36}, "Dy": {"effective_coordination_number": 4.45, "oxygen_bond_angstrom": 2.198, "share_of_its_oxygens_on_Si": 0.22, "share_of_its_oxygens_on_Hf": 0.67}}, "Si_O_Si_bridges": 43, "oxygens_on_one_Si": 10, "O_O_bonds": 0}, "structure_from_the_learned_potentials": {"cell_angstrom": [10.5, 10.5, 30.0], "elements": "O O O O O O O O Si O Si O O O Si O Si O O Si O Si O O Si Si Si O O O Si O O O Si O Si O O O Si O O O O O O O O Si Si Si Si O Si O O O O Si O O Si O Si O Si O O O Si Si Hf O O Hf Hf O O O O Hf O O O O O Hf O Hf O O O O Hf O O Hf O Hf O Hf O O O O O O Hf O O O O Hf Hf Hf O Hf O O Hf O O O Hf O Hf O O O Hf Hf O O Hf O Hf O O O Hf O Hf O O O O O O C O O C C O O C O O O O O Dy Dy Dy Dy", "tags": "0010101011011011001010000001111001010101011010001010001011110011101010112121222212122121111211212112121222112222121121221121221221221121111212111111111111111111111111", "positions_angstrom": [[5.346, 7.885, 5.632], [6.791, 5.822, 6.033], [3.92, 5.397, 10.873], [0.037, 2.566, 6.848], [2.556, 7.48, 11.942], [3.437, 4.273, 8.267], [7.007, 0.129, 10.579], [1.665, 0.792, 5.88], [6.989, 8.405, 17.115], [6.587, 2.439, 9.777], [1.586, 2.216, 6.642], [7.423, 4.804, 10.223], [8.027, 1.519, 14.872], [2.336, 8.826, 7.378], [7.589, 1.2, 9.522], [1.612, 3.598, 9.818], [7.77, 0.373, 6.48], [4.191, 5.452, 6.008], [10.323, 6.307, 16.29], [1.474, 7.513, 7.855], [8.033, 2.705, 11.96], [8.383, 5.905, 6.302], [7.542, 0.557, 8.076], [5.347, 9.317, 7.828], [9.937, 8.491, 6.092], [5.214, 8.133, 8.943], [2.143, 9.734, 6.017], [0.851, 5.688, 11.535], [5.1, 7.141, 12.395], [2.165, 3.558, 15.384], [9.409, 1.934, 11.507], [5.153, 6.782, 8.028], [8.458, 3.424, 8.167], [3.662, 5.74, 14.991], [2.932, 2.97, 9.082], [3.292, 3.9, 12.971], [5.375, 6.476, 6.43], [8.287, 8.755, 11.89], [8.534, 5.994, 7.927], [9.797, 0.514, 12.181], [9.028, 3.075, 6.669], [4.826, 3.329, 15.073], [9.936, 4.871, 9.724], [8.937, 9.77, 6.181], [0.234, 8.438, 11.659], [9.098, 7.178, 5.555], [3.725, 9.862, 5.576], [1.899, 6.135, 7.075], [9.128, 1.536, 9.943], [8.52, 4.809, 9.037], [3.894, 6.942, 11.262], [2.922, 4.879, 6.836], [5.168, 9.394, 6.2], [10.449, 7.977, 7.546], [6.968, 9.143, 11.103], [0.84, 8.941, 5.313], [4.054, 8.0, 10.031], [0.028, 3.087, 11.716], [6.555, 8.165, 9.891], [0.524, 4.298, 10.745], [6.382, 10.398, 5.767], [2.355, 1.893, 8.028], [9.684, 9.393, 12.467], [3.858, 2.767, 10.415], [4.121, 3.923, 11.601], [8.192, 1.866, 5.972], [3.491, 4.148, 14.656], [2.261, 3.598, 6.044], [1.453, 7.303, 9.49], [8.988, 4.465, 5.817], [1.169, 7.238, 11.114], [6.933, 3.445, 11.01], [3.927, 2.38, 24.262], [1.675, 9.124, 19.122], [2.638, 4.133, 24.632], [8.423, 5.508, 17.289], [1.262, 4.132, 23.162], [0.14, 9.382, 22.866], [7.919, 5.875, 22.672], [7.914, 9.377, 22.671], [1.266, 2.452, 18.809], [3.924, 9.38, 24.263], [7.092, 5.976, 19.122], [5.393, 5.881, 22.864], [5.078, 7.63, 24.683], [6.77, 4.148, 20.984], [2.666, 9.38, 22.68], [5.857, 4.217, 19.124], [6.592, 4.352, 17.28], [2.806, 5.952, 20.535], [6.893, 2.301, 19.028], [7.884, 7.629, 24.624], [4.791, 9.493, 19.436], [9.171, 0.498, 19.987], [1.261, 7.633, 23.164], [1.445, 7.479, 21.077], [2.633, 0.63, 24.634], [3.011, 9.476, 20.598], [3.966, 7.654, 20.823], [3.93, 5.88, 24.26], [6.732, 0.56, 20.972], [6.513, 4.132, 23.157], [7.439, 9.75, 16.369], [10.324, 7.633, 24.687], [5.08, 4.131, 24.685], [2.636, 7.633, 24.635], [9.706, 9.33, 14.065], [9.33, 7.757, 20.586], [9.172, 9.38, 24.255], [2.67, 5.884, 22.679], [0.142, 2.382, 22.866], [5.388, 9.382, 22.867], [4.312, 2.91, 19.525], [9.174, 2.381, 24.256], [5.257, 0.994, 19.44], [9.02, 0.064, 15.495], [5.076, 0.632, 24.687], [2.495, 2.364, 20.43], [7.882, 0.633, 24.62], [10.323, 0.631, 24.684], [0.444, 7.452, 19.254], [7.725, 7.153, 16.445], [7.885, 4.134, 24.633], [6.722, 7.739, 21.068], [6.506, 0.632, 23.155], [7.916, 2.389, 22.672], [8.059, 9.308, 20.55], [0.145, 5.883, 22.871], [10.327, 4.13, 24.686], [1.435, 0.63, 20.944], [1.259, 0.632, 23.162], [9.174, 5.879, 24.258], [9.275, 3.878, 20.562], [7.314, 8.744, 18.733], [6.508, 7.632, 23.154], [5.413, 7.896, 17.307], [5.494, 7.559, 19.455], [3.215, 0.71, 18.183], [9.621, 5.868, 18.893], [2.668, 2.378, 22.68], [8.437, 5.699, 20.594], [5.39, 2.382, 22.866], [8.193, 2.254, 20.572], [1.881, 4.176, 21.048], [5.697, 3.816, 11.94], [5.798, 9.247, 12.306], [5.18, 0.96, 17.253], [2.646, 0.198, 13.13], [4.86, 8.515, 14.141], [5.242, 8.307, 13.0], [4.505, 5.702, 19.367], [4.728, 1.215, 13.124], [0.368, 7.428, 16.493], [3.684, 0.715, 13.135], [9.122, 3.869, 16.532], [1.857, 6.184, 18.831], [3.96, 0.379, 17.178], [10.368, 0.985, 16.676], [3.654, 10.078, 16.289], [3.901, 0.821, 20.892], [1.461, 7.784, 15.965], [10.306, 8.273, 17.377], [6.492, 2.554, 15.987], [3.643, 7.641, 15.834], [0.561, 0.419, 18.68], [0.618, 3.173, 16.732]]}, "structure_after_r2SCAN": {"cell_angstrom": [10.5, 10.5, 30.0], "elements": "O O O O O O O O Si O Si O O O Si O Si O O Si O Si O O Si Si Si O O O Si O O O Si O Si O O O Si O O O O O O O O Si Si Si Si O Si O O O O Si O O Si O Si O Si O O O Si Si Hf O O Hf Hf O O O O Hf O O O O O Hf O Hf O O O O Hf O O Hf O Hf O Hf O O O O O O Hf O O O O Hf Hf Hf O Hf O O Hf O O O Hf O Hf O O O Hf Hf O O Hf O Hf O O O Hf O Hf O O O O O O C O O C C O O C O O O O O Dy Dy Dy Dy", "tags": "0010101011011011001010000001111001010101011010001010001011110011101010112121222212122121111211212112121222112222121121221121221221221121111212111111111111111111111111", "positions_angstrom": [[5.346, 7.885, 5.632], [6.791, 5.822, 6.033], [3.972, 5.275, 10.794], [0.037, 2.566, 6.848], [2.691, 7.305, 11.971], [3.437, 4.273, 8.267], [6.867, 0.084, 10.572], [1.665, 0.792, 5.88], [6.919, 7.805, 16.769], [6.611, 2.428, 9.775], [1.586, 2.216, 6.642], [7.452, 4.782, 10.254], [7.924, 1.036, 14.61], [2.336, 8.826, 7.378], [7.55, 1.144, 9.549], [1.665, 3.602, 9.881], [7.77, 0.373, 6.48], [4.191, 5.452, 6.008], [10.267, 5.972, 15.987], [1.474, 7.513, 7.855], [8.041, 2.655, 11.973], [8.383, 5.905, 6.302], [7.542, 0.557, 8.076], [5.347, 9.317, 7.828], [9.937, 8.491, 6.092], [5.214, 8.133, 8.943], [2.143, 9.734, 6.017], [0.836, 5.693, 11.527], [5.308, 6.967, 12.216], [2.104, 3.077, 15.164], [9.426, 1.894, 11.528], [5.153, 6.782, 8.028], [8.458, 3.424, 8.167], [3.614, 5.281, 14.831], [2.932, 2.97, 9.082], [3.173, 3.638, 12.761], [5.375, 6.476, 6.43], [8.61, 8.785, 11.372], [8.534, 5.994, 7.927], [9.911, 0.504, 12.21], [9.028, 3.075, 6.669], [4.702, 2.809, 14.735], [9.962, 4.836, 9.687], [8.937, 9.77, 6.181], [0.534, 8.52, 11.584], [9.098, 7.178, 5.555], [3.725, 9.862, 5.576], [1.899, 6.135, 7.075], [9.093, 1.429, 9.99], [8.52, 4.809, 9.037], [4.004, 6.808, 11.215], [2.922, 4.879, 6.836], [5.168, 9.394, 6.2], [10.449, 7.977, 7.546], [7.103, 9.076, 11.006], [0.84, 8.941, 5.313], [4.084, 7.961, 10.052], [0.014, 3.076, 11.696], [6.586, 8.119, 9.827], [0.527, 4.294, 10.753], [6.382, 10.398, 5.767], [2.355, 1.893, 8.028], [9.838, 9.359, 12.278], [3.929, 2.654, 10.309], [4.136, 3.787, 11.504], [8.192, 1.866, 5.972], [3.394, 3.714, 14.445], [2.261, 3.598, 6.044], [1.537, 7.255, 9.473], [8.988, 4.465, 5.817], [1.3, 7.197, 11.102], [6.958, 3.412, 11.02], [3.974, 1.62, 23.892], [1.781, 8.331, 18.748], [2.685, 3.373, 24.262], [8.392, 4.929, 16.898], [1.308, 3.372, 22.792], [0.186, 8.622, 22.496], [7.966, 5.115, 22.301], [7.961, 8.617, 22.301], [1.237, 1.723, 18.536], [3.971, 8.62, 23.893], [7.098, 5.26, 18.74], [5.439, 5.121, 22.494], [5.125, 6.87, 24.313], [6.807, 3.417, 20.615], [2.712, 8.62, 22.309], [5.887, 3.485, 18.768], [6.619, 3.636, 16.913], [2.826, 5.192, 20.156], [6.932, 1.569, 18.67], [7.93, 6.869, 24.254], [4.826, 8.785, 19.088], [9.216, -0.244, 19.629], [1.308, 6.873, 22.794], [1.451, 6.688, 20.699], [2.68, -0.13, 24.264], [3.064, 8.752, 20.242], [3.984, 6.912, 20.454], [3.976, 5.12, 23.89], [6.789, -0.18, 20.62], [6.56, 3.372, 22.787], [7.313, 9.208, 16.096], [10.371, 6.873, 24.317], [5.127, 3.371, 24.314], [2.682, 6.873, 24.265], [9.636, 9.008, 13.818], [9.37, 7.029, 20.22], [9.219, 8.62, 23.885], [2.716, 5.124, 22.308], [0.189, 1.622, 22.496], [5.435, 8.622, 22.497], [4.356, 2.182, 19.196], [9.221, 1.621, 23.886], [5.307, 0.261, 19.153], [8.902, -0.397, 15.294], [5.122, -0.128, 24.316], [2.543, 1.606, 20.071], [7.929, -0.127, 24.25], [10.369, -0.129, 24.314], [0.486, 6.72, 18.889], [7.642, 6.576, 16.053], [7.932, 3.374, 24.263], [6.769, 6.977, 20.696], [6.552, -0.128, 22.784], [7.963, 1.629, 22.302], [8.113, 8.573, 20.188], [0.192, 5.123, 22.501], [10.374, 3.37, 24.316], [1.498, -0.157, 20.571], [1.306, -0.128, 22.792], [9.221, 5.119, 23.888], [9.295, 3.167, 20.17], [7.304, 8.032, 18.388], [6.555, 6.872, 22.784], [5.346, 7.289, 16.979], [5.507, 6.828, 19.11], [3.131, 0.021, 17.989], [9.612, 5.183, 18.503], [2.714, 1.618, 22.31], [8.447, 4.994, 20.215], [5.436, 1.622, 22.496], [8.246, 1.53, 20.197], [1.933, 3.418, 20.685], [5.69, 3.719, 11.936], [6.27, 8.957, 12.463], [5.042, 0.361, 16.965], [2.028, -0.116, 13.423], [4.99, 8.168, 14.066], [5.501, 8.041, 12.962], [4.533, 4.961, 19.019], [4.203, 0.52, 12.962], [0.29, 7.087, 16.222], [3.113, 0.214, 13.207], [9.239, 3.398, 16.145], [1.855, 5.402, 18.456], [3.829, -0.2, 16.923], [10.288, 0.451, 16.439], [3.459, 9.595, 15.975], [3.972, 0.084, 20.598], [1.374, 7.489, 15.699], [10.228, 7.879, 17.175], [6.266, 1.882, 15.674], [3.567, 7.212, 15.571], [0.609, -0.357, 18.321], [0.616, 2.568, 16.551]]}, "notes_on_the_results": {"known_limit": "Where our DFT code holds a lanthanide's 4f shell in the core, it uses pslibrary's PAW files with an added f projector. That projector was set by agreement with VASP, so a repeat in VASP isn't wholly independent. "}, "run_times": ["melt and quench of 2 cells with the learned potential PET-MAD, 64 runs (166 atoms): 3,417 to 6,874 s each on 4 vCPUs (AMD EPYC, Intel Xeon).", "r²SCAN relaxation in our DFT code, 124 runs (166 atoms): 164 to 922 s each on 16 vCPUs (AMD EPYC, Intel Xeon).", "HSE06 single point in our DFT code, 4 runs (166 atoms): 474 to 797 s each on 16 vCPUs (AMD EPYC, Intel Xeon)."]}